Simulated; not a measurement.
{"formula": "ScTi2Ru3", "space_group": "P4/mmm", "property": "Mössbauer parameters", "of": {"nucleus": "99Ru"}, "method": {"name": "r²SCAN", "program": "dft", "known_error": "In our tests its isomer shifts missed 11 measured ones by 0.06 mm/s on average, of a range of 1.9."}, "notes": ["The parameters are for atoms at rest. Velocities are for the γ ray of 89.4 keV. The coupling is eQVzz, for the excited level's tabulated quadrupole moment Q of +231 mb (Stone, IAEA, INDC(NDS)-0833, 2021). A site's number counts its element's sites in the structure's order.", "The isomer shift is against Ru metal, from the density at the nucleus by a straight line that is fitted to the measured shifts of 11 sites. Four of those are complex ions, which we calculated in salts of our own choice. We haven't compared this nucleus's calculated couplings with measured ones."], "values": {"sites": {"Ru1": {"isomer_shift_mm_per_s": -0.01, "quadrupole_coupling_mm_per_s": -0.13, "Vzz_1e21_V_per_m2": -1.67, "asymmetry": 0, "Vzz_axis": "along c (towards a neighbouring Ru)"}, "Ru2": {"isomer_shift_mm_per_s": -0.01, "quadrupole_coupling_mm_per_s": 0.11, "Vzz_1e21_V_per_m2": 1.44, "asymmetry": 0, "Vzz_axis": "along c"}}, "mean_isomer_shift_mm_per_s": -0.01}, "structure": {"cell": {"a": 3.097, "c": 9.394}, "sites": [["Sc", "1a", 0, 0, 0], ["Ti", "2g", 0, 0, 0.3351], ["Ru", "1d", 0.5, 0.5, 0.5], ["Ru", "2h", 0.5, 0.5, 0.1807]], "relaxed_in": "r²SCAN", "starting_structure": "a calculated one from the Open Quantum Materials Database"}, "ground_state": {"method": "r²SCAN", "program": "dft", "energy_above_hull_meV_per_atom": 0, "magnetic_order": "none"}, "notes_on_the_results": {"notes": ["By Löwdin's projections, Ru1's d orbitals hold 7.45 electrons, and dxy + dx²−y² − (dxz + dyz)/2 − dz² is −0.01, with z along the axis of Vzz; Ru2's d orbitals hold 7.51 electrons, and dxy + dx²−y² − (dxz + dyz)/2 − dz² is 0.00, with z along the axis of Vzz. These counts move charge from anions to cations, so they compare only between sites with like neighbours, and to about 0.03 electron. A positive imbalance makes Vzz more positive, but uneven p orbitals, which aren't counted, often outweigh it."]}, "run_times": {"this_property": ["r²SCAN single point with electric field gradients (6 atoms, 4,056 k-points): 12 s on 16 vCPUs (AMD EPYC).", "r²SCAN single point with electric field gradients (6 atoms, 2,048 k-points): 19 s on 4 vCPUs (AMD EPYC).", "r²SCAN single point (6 atoms, 968 k-points): 17 s on 4 vCPUs (AMD EPYC).", "Together these used 5.6 vCPU-minutes."]}}